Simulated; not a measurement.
{"formula": "Ba4Pd3", "space_group": "I-43d", "property": "relaxed structure and formation energy", "method": {"name": "r²SCAN", "program": "dft", "known_error": "On alloys and other crystals with few anions or none in our tests, it missed measured formation enthalpies by 0.05 eV per atom and volumes by 1.5% on average. Its competing phases and elements may have used any of our builds. Put on one zero, their energies agreed within 0.13 meV per atom in nine of ten, but about one magnetic run in fifty ended in another state."}, "notes": ["A learned potential took the relaxation's first steps, and DFT finished it. No distortion of lower symmetry was looked for, except any that an order of spins or orbitals brings, so the crystal may be unstable against one.", "The hull is built from a list of measured and predicted phases of these elements, in the same method. Most of those were relaxed by a learned potential and then loosely by DFT, which in a few left the potential's cell as it was.", "In our tests the cohesive energies of 22 transition metals missed by 0.4 eV per atom on average, and a compound carries its elements' errors in proportion.", "The states at the Fermi level are averaged over about 0.1 eV.", "The formation energy is relative to bcc Ba and fcc Pd (ferromagnetic in r²SCAN, unlike the real metal; the moments lower that metal by about 10 meV per Pd atom).", "Our list of phases has no other structure of this formula, so none was compared."], "structure": {"cell": {"a": 9.816}, "sites": [["Ba", "16c", 0.0613, 0.0613, 0.0613], ["Pd", "12a", 0.375, 0, 0.25]], "relaxed_in": "r²SCAN", "before_relaxation": {"source": "a calculated one from the Open Quantum Materials Database", "space_group": "I-43d", "cell": {"a": 9.876}, "sites": [["Ba", "16c", 0.0633, 0.0633, 0.0633], ["Pd", "12a", 0.375, 0, 0.25]]}}, "values": {"formation_energy_eV_per_atom": -0.512, "energy_above_hull_meV_per_atom": 19, "cohesive_energy_eV_per_atom": 3.43, "band_gap_eV": 0.0, "states_at_fermi_level_per_eV_per_atom": 0.41, "unenhanced_sommerfeld_coefficient_mJ_per_K2_per_mol_of_atoms": 0.97, "density_g_per_cm3": 6.1, "volume_Å3_per_atom": 33.78, "magnetic_order": "none", "dimensions_of_bonding": 3, "is_polar": false, "nearest_neighbours_Å": {"Ba–Pd": 3.18}, "neighbours": {"Ba": "6 Pd (3 at 3.18 and 3 at 3.64 Å) and 3 Ba at 3.90 Å", "Pd": "8 Ba (4 at 3.18 and 4 at 3.64 Å)"}, "lowest_mixture_of_other_formulas": [{"formula": "BaPd", "space_group": "P6_3/mmc", "share_of_atoms": 0.571, "formation_energy_eV_per_atom": -0.589, "structure_is_from": "the Materials Project"}, {"formula": "Ba2Pd", "space_group": "R3m", "share_of_atoms": 0.429, "formation_energy_eV_per_atom": -0.452, "structure_is_from": "OQMD"}], "energy_above_that_mixture_meV_per_atom": 19}, "notes_on_the_results": {"notes": ["The relaxed crystal is itself among the listed phases, one from OQMD.", "No lower state came from starting with parallel or opposed spins."]}, "run_times": {"relaxation_and_ground_state": ["The learned potential PET-MAD, first guess at the structure, which DFT may not use (14 atoms): 18 s on 4 vCPUs (AMD EPYC).", "r²SCAN single point, 10 runs: from 8 s (14 atoms, 4×4×4 k-mesh, light settings) to 2.2 min (14 atoms, 4×4×4 k-mesh, spin-polarised, light settings) on 4 vCPUs, summing to 5.9 min.", "r²SCAN relaxation (14 atoms, 5×5×5 k-mesh, 4 steps): 20 s on 4 vCPUs (AMD EPYC 9R45).", "r²SCAN single point with band energies (14 atoms, 5×5×5 k-mesh, bands at 29 k-points): 28 s on 4 vCPUs (Intel Xeon 6975P-C).", "Together these used 28 vCPU-minutes."]}}